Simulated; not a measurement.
{"formula": "ScRh5Al4", "space_group": "P4/mmm", "property": "Bader charges", "method": {"name": "r²SCAN, with Bader's analysis of the density", "program": "our DFT code", "known_error": "In our tests on over 100 crystals, our DFT code's and VASP's mean charges of an element differed by 0.01 e in the median, and by about 0.3 e at most, in perchlorates, where our DFT code's match a calculation with all the electrons."}, "notes": ["Sites are numbered by element in the order of the structure's list, and are given only where an element's atoms differ by 0.05 e or more.", "A Bader charge is not an oxidation state: in a salt it's usually smaller, and in an alloy it also counts how the atoms share the space.", "Our own script averages the atoms' charges, and gives any maximum of the density on a bond between two like atoms of a non-metal or metalloid to those atoms.", "Electrons between the atoms, as in an electride, count as an atom's unless the density has a maximum there."], "values": {"mean_charges_e": {"Sc": 1.54, "Rh": -1.94, "Al": 2.04}, "charges_of_unlike_sites_e": {"Rh1": -2.04, "Rh2": -1.8, "Rh3": -2.02}, "mean_basin_volumes_Å3": {"Sc": 9.6, "Rh": 21.5, "Al": 5.3}}, "structure": {"cell": {"a": 3.017, "c": 15.219}, "sites": [["Sc", "1a", 0, 0, 0], ["Rh", "1d", 0.5, 0.5, 0.5], ["Rh", "2h", 0.5, 0.5, 0.1125], ["Rh", "2h", 0.5, 0.5, 0.3063], ["Al", "2g", 0, 0, 0.2073], ["Al", "2g", 0, 0, 0.4027]], "relaxed_in": "r²SCAN", "starting_structure": "a calculated one from the Alexandria database"}, "ground_state": {"method": "r²SCAN", "program": "our DFT code", "energy_above_hull_meV_per_atom": 36, "magnetic_order": "none"}, "run_times": {"this_property": ["Our DFT code, r²SCAN single point with Bader charges (10 atoms, 676 k-points): 20 s on 4 vCPUs (AMD EPYC)."]}}